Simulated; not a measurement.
{"formula": "Ba3Ag2Ga4", "space_group": "C2/m", "property": "orbital make-up of the electronic states", "method": {"name": "r²SCAN, with Löwdin's projections of the states", "program": "our DFT code", "known_error": "In our tests on 61 crystals, our DFT code and VASP agreed within 0.05 eV on a centre and 1 point on a share nine times in ten, but another choice of orbitals often changes a share by 10 to 60% of itself, and typically moves a centre by 0.1 eV, or by 0.3 for an early metal's d and 0.7 for a metal's p."}, "notes": ["Our DFT code projects the states on free atoms' orbitals, made orthogonal by Löwdin's method, and our own script averages over energy, so counts and shares are approximate.", "A shell's centre is the mean energy of the middle 80% of its filled states, over all its element's atoms, and its marks are the means around their 10% and 90% points. Its count includes its share of the bonds, so a formally empty shell has one too.", "Energies are from the Fermi level, and states are counted down to −12 eV, or −17 for Ba 5p, Ga 4s and Ga 4p. A shell may have gaps between its marks, so its centre is a mean and needn't be a level. Weight in a distant band can pull a mark far out, and the centre too.", "Densities of states are of both spins, and are converged to about 5%, except beside narrow peaks and in dips. Those at the Fermi level are averaged over about 0.1 eV, so beside a steep edge they take in its tail.", "The rest of the states lies in shells that aren't named, such as most elements' outer s, or in no orbital, as between the atoms. Most metals' empty p shells aren't projected on, so their neighbours' counts and shares take in part of that weight.", "The empty d shell of Ba is projected on for the shares, and not for the counts.", "The d shell of Ba is wide enough to take in part of the neighbours' states, so its weight at the Fermi level can be too high.", "These states are calculated without spin–orbit coupling, which would split Ba 5p."], "caution": "The crystal's structure or ground state is in some doubt; see the notes after the results.", "structure": {"cell": {"a": 12.305, "b": 4.455, "c": 9.624, "beta": 99.08}, "sites": [["Ba", "2a", 0, 0, 0], ["Ba", "4i", 0.3887, 0, 0.6101], ["Ag", "4i", 0.3148, 0, 0.2028], ["Ga", "4i", 0.1161, 0, 0.6755], ["Ga", "4i", 0.2805, 0, 0.9189]], "relaxed_in": "r²SCAN", "starting_structure": "a calculated one from the Alexandria database"}, "values": {"filled_shells": {"Ba 5p": {"electrons_per_atom": 5.9, "centre_eV": -13.99, "lower_mark_eV": -14.4, "upper_mark_eV": -13.8}, "Ag 4d": {"electrons_per_atom": 9.7, "centre_eV": -5.09, "lower_mark_eV": -6.0, "upper_mark_eV": -4.4}, "Ga 4s": {"electrons_per_atom": 1.5, "centre_eV": -5.76, "lower_mark_eV": -8.2, "upper_mark_eV": -2.0}, "Ga 4p": {"electrons_per_atom": 2.7, "centre_eV": -1.92, "lower_mark_eV": -6.9, "upper_mark_eV": -0.3}}, "states_at_the_fermi_level_per_eV_per_atom": 0.5, "mean_states_per_eV_per_atom_in_ranges_from_the_fermi_level": {"−1.5 to 0 eV": 0.62, "−0.3 to 0 eV": 0.64, "0 to 0.3 eV": 0.58, "0 to 1.5 eV": 0.53}, "shares_at_the_fermi_level_percent": {"Ga 4p": 52, "Ba 5d": 35, "Ag 4d": 3, "Ga 4s": 3, "the rest": 8}, "states_at_the_fermi_level_per_eV_per_atom_of_its_element": {"Ba 5d": 0.52, "Ag 4d": 0.063, "Ga 4s": 0.03, "Ga 4p": 0.58}}, "ground_state": {"method": "r²SCAN", "program": "our DFT code", "energy_above_hull_meV_per_atom": 115, "magnetic_order": "antiferromagnetic"}, "notes_on_the_results": {"notes": ["Within 1.5 eV of the Fermi level the density of states, per eV and atom and averaged over about 0.1 eV, is highest (0.81) at −0.45 eV. Within 1.5 eV of the Fermi level it is lowest (0.32) at the lower end of that range.", "The remaining notes are on the crystal's structure and ground state.", "Only some starts reach its moments, and DFT often gives such a metal moments that the real one lacks, so this one's may not be real."]}, "run_times": {"this_property": ["Our DFT code, r²SCAN single point with density of states, 4 runs (9 atoms, 324 k-points, 1,792-point k-mesh for the density of states, spin-polarised): 6.7 to 8.5 min each on 16 vCPUs (Intel Xeon), summing to 30 min.", "Of these, the runs added for the analysis of the shells (methods run: r²SCAN) used 3.9 vCPU-hours.", "Of these, the runs added for the analysis of the Fermi level (methods run: r²SCAN) used 4.1 vCPU-hours.", "A calculation may also rest on runs that weren't added for it."]}}